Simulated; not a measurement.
{"formula": "MgPt4", "space_group": "Imma", "property": "optical response and colour of a metal", "method": {"name": "r²SCAN", "program": "dft", "known_error": "In our tests on 21 metals, its reflectance near 633 nm missed the measured one by 4 percentage points in the median, but by 19 to 28 in copper, TiN and AuAl₂, and in an earlier test by 38 in VN."}, "notes": ["The spectrum is that of independent particles, without local fields or spin–orbit coupling. The free electrons' damping isn't calculated, but taken as 0.1 eV. The transitions between bands are smeared by 0.1 eV, and their lifetimes, which would smooth peaks and dips, are left out.", "A reflectance is a flat surface's at normal incidence, and the colour is that of its mirror reflection in daylight. They and ε are means over polarisations. The film is free-standing and has that mean ε, and the sunlight is AM1.5G. The sphere is far smaller than the wavelength, and a value for a range is a mean over photon energy.", "The lowest plasmon is taken as the first energy at which ε₁ rises through zero with an ε₂ under 2, or under 5 if that zero is sharp. The strongest peak of energy loss can lie far higher. Over 8 eV ε₁ often grazes zero, so the plasmon can be many eV wide, and another zero could have counted. Its energy hasn't been tested against measurement."], "values": {"unscreened_plasma_energy_of_free_electrons_eV": 5.16, "least_unscreened_plasma_energy_over_polarisations_eV": 3.95, "polarisation_of_plasmon_and_onset": "along b", "lowest_plasmon_eV": 22.92, "interband_onset_eV": null, "reflectance_percent": {"450 nm": 65, "550 nm": 67, "633 nm": 70, "650 nm": 71}, "permittivity_at_633_nm": {"ε1": -15, "ε2": 26}, "interband_ε2": {"0.5 eV": 86, "0.75 eV": 69, "1 eV": 61, "1.25 eV": 48, "1.5 eV": 39, "2 eV": 25, "3 eV": 13, "5 eV": 5.2}, "plasmonic_quality_−ε1/ε2_at_633_nm": 0.59, "colour_CIELAB": {"L*": 86, "a*": 1, "b*": 2, "C*": 3}, "sunlight_absorbed_by_an_opaque_piece_percent": 29, "daylight_through_a_10_nm_film_percent": 18, "width_of_hyperbolic_range_eV": 0.0, "absorption_of_a_small_sphere_in_water_um2_per_um3": {"400 to 700 nm": 13, "700 to 1350 nm": 2.9}, "mean_interband_ε2_from_800_to_2500_nm": 58}, "structure": {"cell": {"a": 4.081, "b": 5.485, "c": 13.911}, "sites": [["Mg", "4e", 0, 0.25, 0.3965], ["Pt", "4a", 0, 0, 0], ["Pt", "4e", 0, 0.25, 0.5987], ["Pt", "8h", 0, 0.0036, 0.8082]], "relaxed_in": "r²SCAN", "starting_structure": "a calculated one from the Alexandria database"}, "ground_state": {"method": "r²SCAN", "program": "dft", "energy_above_hull_meV_per_atom": 66, "magnetic_order": "none"}, "notes_on_the_results": {"notes": ["The free electrons' plasma energy is 5.16 eV (5.1 along a, 6.2 along b and 3.9 along c). The plasmon is given for light polarised along b, where the crystal conducts best. That polarisation's ε₁ first rises through zero at 8.47 eV, but with an ε₂ of 3.0 that is too damped to count as a plasmon. With such a loss a zero counts only if its width is under a fifth of its energy, and this one's width is 7.82 eV. The lowest zero that is sharp, or has little loss, is the plasmon at 22.92 eV.", "For light polarised along b, the ε₂ of the transitions between bands is already over 1 at 0.3 eV, the lowest energy that is looked at, so no onset is given. A clear window, in which it stays under 1 just above the plasmon, is looked for only where the plasmon lies under 5 eV.", "At 633 nm, depending on the polarisation, it reflects 71% along a, 69% along b and 71% along c, a contrast of 2 points.", "The absorption of a small sphere of it in water has no strong, clear peak between 0.5 and 5 eV, but rises to 95 μm² per μm³ by 5 eV. The sphere's plasmon needs ε₁ near −3.5 and a small ε₂.", "From 5.93 eV to 6.76 eV, ε₁ is negative for one polarisation and positive for another, and that is the widest of several such stretches. But to count as hyperbolic it has to be larger in size than ε₂ in both, and no such range is 0.05 eV wide. Within that stretch it comes nearest at 6.28 eV, where ε is −0.96 + 5.0i along a, −0.92 + 4.4i along b and 0.63 + 4.8i along c."]}, "run_times": {"this_property": ["r²SCAN single point with independent-particle optics (10 atoms, 384 k-points, 172 bands, k·p interpolation between the k-points): 4.9 min on 4 vCPUs (Intel Xeon)."]}}